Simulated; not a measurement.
{"reaction": "Al(OH)2 → Al(OH) + OH", "what": "Loss of OH from dihydroxoaluminium as a radical, in the gas", "ligands": {"OH": "hydroxo"}, "about": "Each species is calculated as one uncharged molecule in vacuum, in its lowest form found, whatever its form in a real solid, liquid or vapour. Molecules are chosen to fill series, and some have never been made.", "series": ["Loss of OH from M(OH)2 as a radical, in the gas", "Loss of X from AlX2 as a radical, in the gas", "Loss of OH from Al(OH)ₙ as a radical, in the gas"], "method": {"program": "The DFT code, in Gaussian basis sets, with all electrons and scalar relativity (X2C).", "structures": "Shapes, conformers and spins were searched with the learned potential OrbMol-v2. The lowest few of each spin were then relaxed in PBE0-D3(BJ), which also gave the harmonic vibrations. That used x2c-TZVPPall on C and H, and the energies' basis on other atoms.", "energies": "Single points on those structures, each with a search for lower electronic states, in x2c-TZVPPall (quadruple zeta from K on) with added diffuse functions, and with no counterpoise correction. Open shells are unrestricted, and so is a singlet where that lowers it. Each species has the spin that is lowest in ωB97M-V, which is the main method. ωB97M(2) is a double hybrid.", "CCSD(T)": "On restricted Hartree–Fock orbitals, in x2c-TZVPPall, plus MP2's change on going to x2c-QZVPPall with added diffuse functions. Hf to Hg instead have cc-pwCVTZ-PP and cc-pwCVQZ-PP, with core potentials. The valence is correlated, with any shells just under it, and the rest is frozen. It isn't extrapolated to a complete basis.", "thermal_terms": "An ideal gas at 1 bar, of rigid rotors with PBE0-D3(BJ)'s unscaled harmonic vibrations. The entropy of modes under about 100 cm⁻¹ is damped by Grimme's formula. Only one conformer counts, so entropies and free energies of floppy molecules are rough. All the methods share these terms, and the spin–orbit shift.", "charges_and_bond_orders": "Intrinsic charges and spin populations come from the DFT code's own form of intrinsic atomic orbitals, and bond orders are Wiberg–Mayer indices in similar orbitals.", "spin_orbit_coupling": "Only degenerate radicals' first-order lowering is counted, from their PBE0 orbitals, or for a free atom from the DFT code's built-in PBE atom."}, "check_against_measurements": "This reaction counts as unchecked, as the check had too few cases like it. On 36 measured main-group bond enthalpies (nearly all to H, halogens or alkyls, and none of them to Ga or In), ωB97M-V is off by a mean of 10 kJ/mol (3.1%), and passes the marks that were set beforehand.", "check_of_the_search": "Of 139 random reactions that were searched again, with 2.5 times the effort and other random starts, 0 of 263 species and 2 of 32 saddles came out over 4 kJ/mol lower. The largest fall in a barrier was 41 kJ/mol (13%). The reaction enthalpies moved by a mean of 0.1 kJ/mol (0.04%). That leaves out 1 whose repeat hadn't ended.", "products_less_reactants": {"enthalpy_at_298_K_kJ_per_mol": {"ωB97M-V": 312.1, "PBE0-D3(BJ)": 331.0, "r²SCAN-D4": 351.4, "ωB97M(2)": 324.3, "CCSD(T)": 329.1}, "agreement": "The 5 values agree on its sign. They span 39 kJ/mol, or 13% of ωB97M-V's.", "its_parts_kJ_per_mol": {"ωB97M-V electronic energy": 323.9, "spin–orbit shift": -0.8, "PBE0-D3(BJ) zero-point energy": -17.5, "heating to 298 K": 6.6}, "PBE0-D3(BJ)_entropy_at_298_K_J_per_mol_K": 138, "ωB97M-V_Gibbs_energy_at_1_bar_kJ_per_mol": {"298 K": 271, "500 K": 244, "700 K": 217}, "D3(BJ)_dispersion's_part_of_PBE0's_value_kJ_per_mol": 2.0}, "the_broken_bond_in_PBE0-D3(BJ)": {"ligand": "OH", "distances_Å": {"Al–O": 1.698}, "bond_order": 0.86, "relaxed_force_constant_N_per_m": 381, "ligand's_intrinsic_charge_e": -0.5, "ligand's_Bader_charge_e": -0.85, "electronic_energy_to_part_the_unrelaxed_fragments_kJ_per_mol": 347, "their_relaxation_afterwards_kJ_per_mol": {"the rest": -5, "the ligand": -1}}, "ceilings_on_the_rate": {"method": "A rough ceiling, as no path was searched: the equilibrium constant, times the rate at which the two products would rejoin if every collision of hard spheres 5 Å across did so, and at most kT/h. A barrier to rejoining, a change of spin or the need to line up makes the real rate lower, perhaps by powers of ten. It's the forward rate alone, in the high-pressure limit, so a small molecule at a reactor's pressure can be far slower, and a surface far faster. The rates aren't checked against measurements, and an error of 10 kJ/mol changes one 8-fold at 300 °C. The methods share their entropies, whose error can be tenfold too, and isn't in the spread.", "200 °C": {"log10_of_the_rate_per_s": {"ωB97M-V": -17.2, "PBE0-D3(BJ)": -19.3, "r²SCAN-D4": -21.6, "ωB97M(2)": -18.6, "CCSD(T)": -19.1}, "spread_across_methods_in_powers_of_ten": 4.3, "in_ωB97M-V": {"set_by": "the products' parting", "ΔH_kJ_per_mol": 312, "log10_of_the_prefactor_of_exp(−ΔH/RT)_per_s": 17.2}}, "300 °C": {"log10_of_the_rate_per_s": {"ωB97M-V": -11.3, "PBE0-D3(BJ)": -13.0, "r²SCAN-D4": -14.9, "ωB97M(2)": -12.4, "CCSD(T)": -12.8}, "spread_across_methods_in_powers_of_ten": 3.6, "in_ωB97M-V": {"set_by": "the products' parting", "ΔH_kJ_per_mol": 312, "log10_of_the_prefactor_of_exp(−ΔH/RT)_per_s": 17.1}}, "400 °C": {"log10_of_the_rate_per_s": {"ωB97M-V": -7.1, "PBE0-D3(BJ)": -8.6, "r²SCAN-D4": -10.2, "ωB97M(2)": -8.1, "CCSD(T)": -8.5}, "spread_across_methods_in_powers_of_ten": 3.0, "in_ωB97M-V": {"set_by": "the products' parting", "ΔH_kJ_per_mol": 311, "log10_of_the_prefactor_of_exp(−ΔH/RT)_per_s": 17.0}}}, "species": [{"species": "Al(OH)2", "name": "dihydroxoaluminium", "formula": "H2AlO2", "spin": "doublet", "⟨S²⟩_in_ωB97M-V": 0.751, "starts_relaxed": {"by the learned potential": 32, "by DFT, until clearly higher": 4}, "in_PBE0-D3(BJ)": {"bonds_to_the_centre": [{"ligand": "OH", "count": 2, "distances_Å": {"Al–O": 1.698}, "bond_order": 0.86, "relaxed_force_constant_N_per_m": 381, "ligand's_intrinsic_charge_e": -0.5}], "angles_degrees": {"O–Al–O": [116]}, "centre's_charge_e": {"intrinsic": 1.0, "Bader": 1.7}, "centre's_intrinsic_spin_population": 0.83, "dipole_moment_D": 2.29, "highest_filled_level_eV": -5.98, "orbital_gap_eV": 3.4, "zero_point_energy_kJ_per_mol": 69.7, "entropy_at_298_K_J_per_mol_K": 281, "strongest_harmonic_infrared_bands_[cm⁻¹,km/mol]": [[327, 147], [580, 176], [643, 198], [902, 97], [3973, 190]], "atoms_Å": "Al 0.000 0.000 0.000; O 0.151 1.330 -1.045; H 0.980 1.589 -1.441; O -1.558 -0.302 0.604; H -1.755 -1.022 1.197"}}, {"species": "Al(OH)", "name": "hydroxoaluminium", "formula": "HAlO", "spin": "singlet", "spins_tried": ["singlet", "triplet"], "starts_relaxed": {"by the learned potential": 14, "by DFT, until clearly higher": 6}, "in_PBE0-D3(BJ)": {"bonds_to_the_centre": [{"ligand": "OH", "count": 1, "distances_Å": {"Al–O": 1.678}, "bond_order": 0.96, "relaxed_force_constant_N_per_m": 264, "ligand's_intrinsic_charge_e": -0.51}], "centre's_charge_e": {"intrinsic": 0.51, "Bader": 0.89}, "dipole_moment_D": 1.0, "highest_filled_level_eV": -6.63, "orbital_gap_eV": 5.72, "zero_point_energy_kJ_per_mol": 29.6, "entropy_at_298_K_J_per_mol_K": 235, "strongest_harmonic_infrared_bands_[cm⁻¹,km/mol]": [[835, 148], [4024, 69]], "atoms_Å": "Al 0.000 0.000 0.000; O 0.152 -1.435 -0.856; H 0.265 -2.343 -1.111"}}, {"species": "OH", "name": "hydroxyl radical", "formula": "HO", "smiles": "[OH]", "spin": "doublet", "⟨S²⟩_in_ωB97M-V": 0.753}], "run_times": ["search over shapes, conformers and spins, with the learned potential OrbMol-v2, 3 runs (2 to 5 atoms): 10 to 23 s each on 4 vCPUs (Intel Xeon).", "PBE0-D3(BJ) relaxations and vibrations, in the DFT code, 3 runs (2 to 5 atoms): 5 to 78 s each on 4 vCPUs (AMD EPYC).", "single points in four functionals, with PBE0's charges and bond orders, in the DFT code, 3 runs (2 to 5 atoms): 8 to 24 s each on 4 vCPUs (AMD EPYC).", "CCSD(T) in a triple-zeta basis, and MP2 in a quadruple-zeta one, in the DFT code, 3 runs (2 to 5 atoms): 3 to 14 s each on 4 vCPUs (AMD EPYC).", "PBE0-D3(BJ) single points of the two unrelaxed fragments, in the DFT code (3 atoms): 5 s on 4 vCPUs (AMD EPYC)."]}